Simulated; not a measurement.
{"formula": "Cu2WO4", "space_group": "P-1", "property": "relaxed structure and formation energy", "method": {"name": "r²SCAN", "program": "dft", "known_error": "On oxides and halides in our tests, it missed measured formation enthalpies by 0.07 eV per atom and volumes by 1% on average. Its competing phases and elements may have used any of our builds. Put on one zero, their energies agreed within 0.13 meV per atom in nine of ten, but about one magnetic run in fifty ended in another state."}, "notes": ["A learned potential took the relaxation's first steps, and DFT finished it. No distortion of lower symmetry was looked for, except any that an order of spins or orbitals brings, so the crystal may be unstable against one.", "The values with spin–orbit coupling rest on a further run, with no atom moved. All the others leave it out.", "The hull is built from a list of measured and predicted phases of these elements, in the same method. Most of those were relaxed by a learned potential and then loosely by DFT, which in a few left the potential's cell as it was.", "In our tests the cohesive energies of 22 transition metals missed by 0.4 eV per atom on average, and a compound carries its elements' errors in proportion.", "A label such as Cu1 counts that element's sites, in the structure's order.", "The formation energy is relative to fcc Cu, bcc W and O₂ molecules.", "r²SCAN binds monovalent Cu in oxides too weakly against divalent Cu and the metal, by about 0.1 eV for each Cu atom in our test against measurement. So it makes Cu₂O unstable against CuO and Cu, though the real one is stable.", "r²SCAN puts Cu's and Ag's filled d levels too high, so such a compound's gap is typically 0.8 to 1.5 eV too narrow, and can close."], "caution": "Some of these results are doubtful; see the notes after them.", "values": {"formation_energy_eV_per_atom": -1.488, "energy_above_hull_meV_per_atom": 54, "cohesive_energy_eV_per_atom": 5.36, "band_gap_eV": 1.3, "gap_is_direct": true, "least_direct_gap_eV": 1.3, "density_g_per_cm3": 7.1, "volume_Å3_per_atom": 12.52, "magnetic_order": "none", "formation_energy_with_spin_orbit_eV_per_atom": -1.48, "band_gap_with_spin_orbit_eV": 1.25, "least_direct_gap_with_spin_orbit_eV": 1.25, "dimensions_of_bonding": 3, "is_polar": false, "nearest_neighbours_Å": {"W–O": 1.74, "Cu–O": 1.84}, "neighbours": {"Cu1 and Cu2": "2 O at 1.84 to 1.88 Å (180° apart) and 4 Cu at 2.64 to 2.81 Å", "Cu3": "3 O (1 at 1.84, 1 at 1.85 and 1 at 2.32 Å, the nearest two 170° apart) and 2 Cu at 2.80 and 2.81 Å [CuO₃, with angles of 89, 94 and 170°]", "Cu4": "2 O at 1.85 and 1.86 Å (174° apart) and 3 Cu (1 at 2.77 and 2 at 2.81 Å)", "Cu5": "3 O (1 at 1.85, 1 at 1.87 and 1 at 2.16 Å, the nearest two 160° apart) and 1 Cu at 2.64 Å [CuO₃, with angles of 93, 103 and 160°]", "W1 and W2": "6 O at 1.74 to 2.26 Å [WO₆ octahedron, uneven bonds, angles 71 to 104°]", "O1": "2 Cu at 1.85 and 1.87 Å and 1 W at 1.87 Å", "O2": "1 W at 1.80 Å and 2 Cu at 1.84 and 2.32 Å", "O3 and O4": "1 W at 1.77 to 1.78 Å and 1 Cu at 1.84 to 1.85 Å (W–O–Cu 142 to 166°)", "O5": "1 Cu at 1.88 Å and 3 W (1 at 2.16, 1 at 2.19 and 1 at 2.26 Å)", "O6 and O7": "1 Cu at 1.85 to 1.86 Å and 2 W at 1.92 to 2.13 Å", "O8": "1 W at 1.74 Å and 1 Cu at 2.16 Å (W–O–Cu 155°)"}, "shortest_distances_of_other_pairs_Å": {"Cu–W": 3.22, "W–W": 3.32}, "lowest_mixture_of_other_formulas": [{"formula": "WO3", "space_group": "Pbcn", "share_of_atoms": 0.571, "formation_energy_eV_per_atom": -2.313, "structure_is_from": "the Materials Project"}, {"formula": "CuO", "space_group": "C2/c", "share_of_atoms": 0.286, "formation_energy_eV_per_atom": -0.771, "structure_is_from": "the Materials Project"}, {"formula": "Cu", "share_of_atoms": 0.143}], "energy_above_that_mixture_meV_per_atom": 54}, "measured": ["Measured on Cu2WO4 (P1): band gap 1.97 eV (powder, diffuse reflectance).", "Measured on Cu2WO4 (P1): volume 12.58 Å³/atom (diffraction)."], "structure": {"cell": {"a": 5.861, "b": 7.89, "c": 8.142, "alpha": 110.19, "beta": 95.1, "gamma": 93}, "sites": [["Cu", "1a", 0, 0, 0], ["Cu", "1b", 0, 0, 0.5], ["Cu", "2i", 0.1283, 0.3617, 0.0481], ["Cu", "2i", 0.143, 0.2423, 0.3368], ["Cu", "2i", 0.2193, 0.7041, 0.4013], ["W", "2i", 0.3475, 0.638, 0.7747], ["W", "2i", 0.4913, 0.072, 0.8201], ["O", "2i", 0.1341, 0.6645, 0.6025], ["O", "2i", 0.1389, 0.5415, 0.8754], ["O", "2i", 0.2493, 0.0652, 0.6696], ["O", "2i", 0.2801, 0.8215, 0.2472], ["O", "2i", 0.2921, 0.9226, 0.9488], ["O", "2i", 0.4196, 0.2871, 0.0086], ["O", "2i", 0.4342, 0.1735, 0.2867], ["O", "2i", 0.489, 0.4536, 0.658]], "relaxed_in": "r²SCAN", "before_relaxation": {"source": "a calculated one from the Materials Project", "space_group": "P-1", "cell": {"a": 5.934, "b": 8.114, "c": 8.297, "alpha": 109.78, "beta": 95.24, "gamma": 92.21}, "sites": [["Cu", "1a", 0, 0, 0], ["Cu", "1b", 0, 0, 0.5], ["Cu", "2i", 0.1267, 0.3591, 0.0517], ["Cu", "2i", 0.1441, 0.238, 0.3368], ["Cu", "2i", 0.2243, 0.7087, 0.4029], ["W", "2i", 0.3495, 0.6449, 0.7747], ["W", "2i", 0.4866, 0.0728, 0.8223], ["O", "2i", 0.132, 0.6691, 0.6001], ["O", "2i", 0.1411, 0.5486, 0.8757], ["O", "2i", 0.2404, 0.0669, 0.6733], ["O", "2i", 0.2889, 0.8227, 0.2508], ["O", "2i", 0.294, 0.9242, 0.9503], ["O", "2i", 0.4169, 0.2861, 0.0094], ["O", "2i", 0.4362, 0.1709, 0.2869], ["O", "2i", 0.4929, 0.4614, 0.66]]}}, "notes_on_the_results": {"notes": ["Through its 2 to 3 O, each Cu shares an edge with 0 to 1 Cu, and corners with 0 to 1 Cu (Cu–O–Cu 112°) and 2 to 6 W. Through its 6 O, W1 shares edges with 2 W, and corners with 8 Cu. Through its 6 O, W2 shares edges with 3 W, and corners with 6 Cu.", "Learned potentials relaxed some other structures of this formula and put them higher, and DFT didn't calculate them, so one may still be lower.", "No moments survive from a start with parallel spins.", "The band gap is direct, at a point near k = (0.06, 0.5, −0.04). Here k is in the reciprocal axes of the conventional cell."]}, "run_times": {"relaxation_and_ground_state": ["The learned potential PET-MAD, first guess at the structure, which DFT may not use (28 atoms): 15 s on 4 vCPUs (Intel Xeon).", "r²SCAN single point, 2 runs (28 atoms): 14 s (36 k-points, spin-polarised) and 20 s (120 k-points) on 16 vCPUs (AMD EPYC).", "r²SCAN single point (28 atoms, 24 k-points): 14 s on 4 vCPUs (AMD EPYC).", "r²SCAN relaxation (28 atoms, 36 k-points, 8 steps): 20 s on 16 vCPUs (AMD EPYC).", "r²SCAN single point with band energies, 3 runs (28 atoms, 36 k-points): from 13 s (bands at 15 k-points) to 27 s (bands at 114 k-points) on 16 vCPUs (AMD EPYC), summing to 54 s.", "r²SCAN+SOC single point with band energies (28 atoms, 24 k-points, bands at 14 k-points): 34 s on 16 vCPUs (AMD EPYC).", "Together these used 40 vCPU-minutes."]}}